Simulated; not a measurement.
{"formula": "ThV4O12", "space_group": "I4_1/acd", "property": "effective masses", "method": {"name": "r²SCAN without spin–orbit coupling or phonons, as the bare bands' conductivity masses, averaged over each edge's carriers at 300 K", "program": "The DFT code and BoltzTraP2 26.3.1"}, "notes": ["A carrier's mass is the harmonic mean over directions.", "The distance to the next band is the least at one k-point, among the states within 0.1 eV of the edge.", "Values are capped at 50 mₑ. A heavier mass is only rough, and the interpolation's noise can make it far too light.", "In reality an actinide's 5f bands are much changed by spin–orbit coupling and by correlation, which are left out, so the figures for any edge that is made of them are only a rough guide.", "Coordinates of k are in the reciprocal axes of the conventional cell.", "The remaining notes are on the crystal's structure and ground state.", "In our tests on thirteen oxides of pentavalent V, the gap in r²SCAN was from 13% narrower than the measured one to 30% wider, and more often wider."], "caution": "Some of these results are doubtful; see the notes after them.", "structure": {"origin_choice": 2, "cell": {"a": 8.612, "c": 29.056}, "sites": [["Th", "8b", 0, 0.25, 0.125], ["V", "32g", 0.1413, 0.108, 0.45], ["O", "16d", 0, 0.25, 0.2865], ["O", "16e", 0.3153, 0, 0.25], ["O", "32g", 0.0596, 0.0543, 0.0692], ["O", "32g", 0.0708, 0.0062, 0.6601]], "relaxed_in": "r²SCAN", "starting_structure": "a calculated one from the Materials Project"}, "values": {"electron_mass_mₑ": 6.5, "electron_masses_by_direction_mₑ": {"in the ab plane": 4.4, "along c": "over 50"}, "electron_density_of_states_mass_mₑ": 11, "effective_density_of_conduction_states_at_300_K_per_cm3": 8.9e+20, "conduction_bottom_at": "near k = (0.33, 0, 1)", "distance_to_the_next_conduction_band_eV": 0.0, "hole_mass_mₑ": 19, "hole_masses_by_direction_mₑ": {"in the ab plane": 13, "along c": "over 50"}, "hole_density_of_states_mass_mₑ": 20, "effective_density_of_valence_states_at_300_K_per_cm3": 2.2e+21, "valence_top_at": "Γ", "distance_to_the_next_valence_band_eV": 0.0}, "ground_state": {"method": "r²SCAN", "program": "dft", "energy_above_hull_meV_per_atom": 0, "magnetic_order": "none"}, "notes_on_the_results": {"notes": ["Electrons, whose edge lies at a point near k = (0.33, 0, 1): 4.40 mₑ in the ab plane and 180 along c, with a harmonic mean of 6.53. Their density-of-states mass, with all bands and valleys, is 10.8 mₑ. At the edge's own wavevector, the next band lies 0.07 eV higher. Among the states within 0.1 eV of the edge, that vertical distance falls to zero.", "The valence band comes within 0.02 eV of its top at a point near k = (0.33, 0, 1) too.", "Holes, whose edge lies at Γ: 13.3 mₑ in the ab plane and 93 along c, with a harmonic mean of 18.6. Their band comes within 0.02 eV of that edge at a point near k = (0.33, 0, 1), where the gap counts as direct. Their density-of-states mass, with all bands and valleys, is 19.5 mₑ. Two bands meet at the edge, to within 5 meV.", "A check of the slopes at some points suggests that the interpolation makes the holes about 10% too heavy.", "The remaining notes are on the crystal's structure and ground state.", "The crystal's relaxation began in space group I4_1/a with 68 atoms in the primitive cell, and ended within 0.03 Å of the higher symmetry of space group I4_1/acd."], "on_the_method": {"known_error": "We have no test on bands as narrow as its electrons' and holes', whose masses depend strongly on the functional, and whose real carriers often hop as small polarons."}}, "run_times": {"this_property": ["r²SCAN single point with band energies, 8 runs (68 atoms, 9 k-points): from 11 s (bands at 2 k-points) to 2.8 min (bands at 160 k-points) on 16 vCPUs (AMD EPYC), summing to 13 min.", "BoltzTraP2, band interpolation and Boltzmann transport (68 atoms, 33 bands, 124 irreducible k-points): 6 s on 4 vCPUs (Intel Xeon).", "Together these used 3.5 vCPU-hours."]}}